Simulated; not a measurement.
{"formula": "ScZnGaGe", "space_group": "Pmmm", "property": "relaxed structure and formation energy", "method": {"name": "r²SCAN", "program": "dft", "known_error": "On alloys and other crystals with few anions or none in our tests, it missed measured formation enthalpies by 0.05 eV per atom and volumes by 1.5% on average. Its competing phases and elements may have used any of our builds. Put on one zero, their energies agreed within 0.13 meV per atom in nine of ten, but about one magnetic run in fifty ended in another state."}, "notes": ["A learned potential took the relaxation's first steps, and DFT finished it. No distortion of lower symmetry was looked for, except any that an order of spins or orbitals brings, so the crystal may be unstable against one.", "The hull is built from a list of measured and predicted phases of these elements, in the same method. Most of those were relaxed by a learned potential and then loosely by DFT, which in a few left the potential's cell as it was.", "In our tests the cohesive energies of 22 transition metals missed by 0.4 eV per atom on average, and a compound carries its elements' errors in proportion.", "The states at the Fermi level are averaged over about 0.1 eV.", "Our list of phases has no other structure of this formula, so none was compared."], "values": {"formation_energy_eV_per_atom": -0.436, "energy_above_hull_meV_per_atom": 54, "cohesive_energy_eV_per_atom": 3.49, "band_gap_eV": 0.0, "states_at_fermi_level_per_eV_per_atom": 0.4, "unenhanced_sommerfeld_coefficient_mJ_per_K2_per_mol_of_atoms": 0.95, "density_g_per_cm3": 6.24, "volume_Å3_per_atom": 16.8, "magnetic_order": "none", "dimensions_of_bonding": 3, "is_polar": false, "nearest_neighbours_Å": {"Sc–Ge": 2.81, "Zn–Ga": 2.81}, "neighbours": {"Sc": "4 Ge at 2.81 Å, 4 Ga at 2.90 Å and 4 Zn at 2.92 Å [cuboctahedron]", "Zn": "4 Ga at 2.81 Å, 4 Ge at 2.90 Å and 4 Sc at 2.92 Å [cuboctahedron]", "Ga": "4 Zn at 2.81 Å, 4 Sc at 2.90 Å and 4 Ge at 2.92 Å [cuboctahedron]", "Ge": "4 Sc at 2.81 Å, 4 Zn at 2.90 Å and 4 Ga at 2.92 Å [cuboctahedron]"}, "shortest_distances_of_other_pairs_Å": {"Sc–Sc": 3.94, "Zn–Zn": 3.94, "Ga–Ga": 3.94, "Ge–Ge": 3.94}, "lowest_mixture_of_other_formulas": [{"formula": "ScZnGe", "space_group": "P6_3/mmc", "share_of_atoms": 0.436, "formation_energy_eV_per_atom": -0.625, "structure_is_by_analogy": true}, {"formula": "Sc2ZnGa5", "space_group": "Pbam", "share_of_atoms": 0.4, "formation_energy_eV_per_atom": -0.519, "structure_is_from": "Alexandria"}, {"formula": "Ge", "share_of_atoms": 0.104}, {"formula": "ScZn12", "space_group": "I4/mmm", "share_of_atoms": 0.059, "formation_energy_eV_per_atom": -0.163, "structure_is_from": "the Materials Project"}], "energy_above_that_mixture_meV_per_atom": 54}, "structure": {"cell": {"a": 3.945, "b": 4.006, "c": 4.252}, "sites": [["Sc", "1a", 0, 0, 0], ["Zn", "1g", 0, 0.5, 0.5], ["Ga", "1d", 0.5, 0, 0.5], ["Ge", "1f", 0.5, 0.5, 0]], "relaxed_in": "r²SCAN", "before_relaxation": {"source": "a calculated one from the Alexandria database", "space_group": "Pmmm", "cell": {"a": 3.977, "b": 4.039, "c": 4.298}, "sites": [["Sc", "1a", 0, 0, 0], ["Zn", "1g", 0, 0.5, 0.5], ["Ga", "1d", 0.5, 0, 0.5], ["Ge", "1f", 0.5, 0.5, 0]]}}, "notes_on_the_results": {"notes": ["The formation energy is relative to hcp Sc (ferromagnetic in r²SCAN, unlike the real metal; the moments lower that metal by about 40 meV per Sc atom), hcp Zn, α-Ga and diamond Ge.", "No lower state came from starting with parallel or opposed spins."]}, "run_times": {"relaxation_and_ground_state": ["The learned potential PET-MAD, first guess at the structure, which DFT may not use (4 atoms): 14 s on 4 vCPUs (Intel Xeon).", "r²SCAN single point, 12 runs: from 6 s (4 atoms, 490 k-points, light settings) to 12 s (8 atoms, 256 k-points, spin-polarised, light settings) on 4 vCPUs (AMD EPYC), summing to 1.8 min.", "r²SCAN relaxation (4 atoms, 588 k-points, 5 steps): 14 s on 4 vCPUs (AMD EPYC).", "r²SCAN relaxation (4 atoms, 3,120 k-points, 6 steps): 14 s on 16 vCPUs (AMD EPYC).", "r²SCAN single point with band energies (4 atoms, 640 k-points, bands at 498 k-points): 14 s on 4 vCPUs (AMD EPYC).", "Together these used 14 vCPU-minutes."]}}